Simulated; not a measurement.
{"formula": "CaFe2I8", "space_group": "C2/m", "property": "magnetic ordering temperature, exchange couplings and magnons", "method": {"name": "r²SCAN+U+rVV10 (U = 2.5 eV on Fe) fit to collinear orders' energies, with a classical Monte Carlo", "program": "The DFT code and UppASD 6.0.2", "known_error": "On oxides and fluorides with a U it was mostly too low, and came within a quarter of the measured ordering temperature for 7 of 9 in our first test but only 1 of 11 in a second, where it gave 0.1 to 2 times the measured one, and it was far too high for a ferromagnetic iodide."}, "notes": ["The couplings are from the energies of collinear orders, with the relaxed crystal held. 16 runs were made, in cells of up to 22 atoms. The k-meshes have 12 to 24 points.", "The magnons are from linear spin-wave theory without anisotropy.", "The Curie–Weiss temperature is much rougher than an ordering temperature, and can have the wrong sign where couplings compete.", "A coupling's neighbours are the number of such pairs that an atom of its first site has, on average.", "With the same couplings, quantum spins S would have mean-field and Curie–Weiss temperatures (S + 1)/S times as large as these classical ones.", "With a U the couplings and magnons may still be too strong. Classical spins order too low, which can hide that in the temperature.", "The values leave out spin–orbit coupling.", "The remaining notes are on the crystal's structure and ground state.", "In our tests on five chlorides and bromides, the gap in r²SCAN with a U was up to 1.5 eV too narrow.", "With spin–orbit coupling a gap in r²SCAN+U+rVV10 is usually too narrow, so it needn't be nearer the real one than the gap without.", "r²SCAN+U+rVV10 can choose the wrong magnetic order, or give one to a crystal that really has none."], "caution": "The crystal's structure or ground state is in some doubt; see the notes after the results.", "values": {"neel_temperature_K": 45, "mean_field_temperature_K": 77, "curie_weiss_temperature_K": -116, "model_keeps_the_order": true, "magnon_bandwidth_meV": 9.4, "fastest_magnon_speed_km_per_s": 5.1, "slowest_magnon_speed_km_per_s": 2.2, "mean_spins_with_what_they_induce_μB": {"Fe": 5.0}, "chief_couplings": [{"pair": "Fe–Fe", "distance_Å": 5.19, "neighbours": 2, "spins": "opposed", "J_meV": -2.05}, {"pair": "Fe–Fe", "distance_Å": 5.45, "neighbours": 1, "spins": "parallel", "J_meV": -1.34}, {"pair": "Fe–Fe", "distance_Å": 7.01, "neighbours": 2, "spins": "opposed", "J_meV": -6.95}, {"pair": "Fe–Fe", "distance_Å": 7.01, "neighbours": 2, "spins": "parallel", "J_meV": 0.85}, {"pair": "Fe–Fe", "distance_Å": 7.63, "neighbours": 1, "spins": "parallel", "J_meV": -3.11}, {"pair": "Fe–Fe", "distance_Å": 8.56, "neighbours": 2, "spins": "parallel", "J_meV": -1.17}, {"pair": "Fe–Fe", "distance_Å": 8.62, "neighbours": 4, "spins": "opposed", "J_meV": -1.74}]}, "structure": {"cell": {"a": 14.967, "b": 8.556, "c": 7.015, "beta": 93.49}, "sites": [["Ca", "2a", 0, 0, 0], ["Fe", "4i", 0.1756, 0, 0.6275], ["I", "4i", 0.1777, 0, 0.2609], ["I", "4i", 0.3352, 0, 0.7579], ["I", "8j", 0.0894, 0.2424, 0.7423]], "relaxed_in": "r²SCAN+U+rVV10 (U = 2.5 eV on Fe)", "starting_structure": "a calculated one from the Alexandria database"}, "ground_state": {"method": "r²SCAN+U+rVV10", "program": "dft", "energy_above_hull_meV_per_atom": 84, "magnetic_order": "antiferromagnetic"}, "notes_on_the_results": {"notes": ["They are fitted to E = −Σ J e·e over pairs of unit vectors, so a positive J favours parallel spins. There are 7 couplings, out to 8.6 Å, which take in those of longer bonds. The fit misses the energies by 0.15 meV per spin, where those energies span 25 meV per spin.", "All of one atom's couplings add up to: Fe +19.9 meV. In such a sum each counts as positive where it favours this order. In the model, parallel spins lie 25 meV per spin above this order, with the structure held.", "In the model this order is stable against every small turn, so no spiral, canting or other order lies lower.", "The remaining notes are on the crystal's structure and ground state.", "The crystal's relaxation moved far from the starting structure.", "The ground state's band edges weren't searched for again with spin–orbit coupling, so its gap with that may be too wide."]}, "run_times": {"this_property": ["r²SCAN+U+rVV10 single point, 14 runs (22 atoms, spin-polarised): from 8 s to 31 s (both of those: 12 k-points) on 16 vCPUs, summing to 4.5 min.", "r²SCAN+U+rVV10 single point, 2 runs (11 atoms, 24 k-points, spin-polarised): 23 to 32 s each on 4 vCPUs (Intel Xeon).", "UppASD, classical Heisenberg Monte Carlo temperature scan with the model's ground state and spin waves (4 spins and 28 couplings per cell, supercells of some thousands of spins): 27 s on 16 vCPUs (AMD EPYC).", "Together these used 82 vCPU-minutes."]}}